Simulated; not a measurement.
{"material": "amorphous SiO₂/largely crystalline HfO₂ with an oxide layer of 75% Zr and 25% Nb", "family": "dipole layers between amorphous silica and largely crystalline hafnia", "design": {"dopant": "Nb", "codopant": "Zr", "share": 75}, "added_cations_1e14_per_cm2": {"Nb": 1.81, "Zr": 5.44}, "method": "Learned potentials made this structure. NEP89 quenched the two films, and PET-MAD relaxed them, and then, with every mass set to 25 u, melted the middle of the stack at 5000 K, held it at 3200 K for 4.5 ps, cooled it to 1400 K in 9 ps and then to 100 K, and relaxed it. r²SCAN at 500 eV (PAW, Γ point, dipole correction) then relaxed it for up to 12 steps, towards 0.12 eV/Å. Atoms tagged 0 stayed where the potentials put them, and those tagged 2 moved as one body. The undoped stacks' and crystalline oxides' values were calculated beforehand in the DFT code, with the same PAW files. A threshold shift is the vacuum step of a blank, which is the same stack with a layer of HfO₂, less this stack's.", "check_against_measurements": "This method missed its check: for six elements, differences between mean shifts were 0.32 V off, where 0.25 was allowed and predicting no change gives 0.44. That supports a large change's direction, and not its size. The other quantities are unchecked. No measured shift was compared for Nb. No measured shift was compared for Zr.", "limits": "There is no silicon channel, gate metal or fixed charge, and the layer was put at the interface by hand. The potentials have no explicit long-range electrostatics. PET-MAD's energies favour large dipoles more than r²SCAN's do, so it probably exaggerates differences between layers. The slab's free faces can set its gap. The melt's height is fixed by an assumed volume for each oxide, which the added thickness mostly repeats.", "note": "This is one small glass. Its step scatters from glass to glass by 0.6 to 1.2 V, depending on the layer, so only the mean of many is a prediction. A state's shares are as the DFT code divides it among the atoms, and another division would give other shares.", "zero_of_the_shifts": "The blank only adds HfO₂ to HfO₂, which should shift nothing, yet its vacuum step lies 0.26 ± 0.05 V from that of the stack with no layer, for an unknown cause. So the zero of these shifts is unsure by about that much, and those from the blank were mostly more negative than the measured ones. This layer's mean shift is negative from the blank and positive from the stack with no layer, so the calculation doesn't show which way it moves a threshold.", "threshold_shift_of_all_cells_V": {"mean": -0.087, "standard_error": 0.065, "cells": 128, "mean_from_the_stack_with_no_layer": 0.178}, "r2SCAN": {"vacuum_step_hafnia_less_silica_eV": -1.8, "slab_gap_eV": 3.581, "highest_filled_state_shares": {"O": 0.95, "Si": 0.0, "Hf": 0.05, "Zr": 0.0, "Nb": 0.0}, "lowest_empty_state_shares": {"O": 0.32, "Si": 0.0, "Hf": 0.03, "Zr": 0.06, "Nb": 0.6}, "threshold_shift_V": 0.832, "largest_force_left_eV_per_angstrom": 0.036, "dopants": {"Nb": {"effective_coordination_number": 4.88, "oxygen_bond_angstrom": 1.938, "share_of_its_oxygens_on_Si": 0.0, "share_of_its_oxygens_on_Hf": 0.56}, "Zr": {"effective_coordination_number": 5.06, "oxygen_bond_angstrom": 2.084, "share_of_its_oxygens_on_Si": 0.39, "share_of_its_oxygens_on_Hf": 0.55}}, "Si_O_Si_bridges": 41, "oxygens_on_one_Si": 14, "O_O_bonds": 0}, "structure_from_the_learned_potentials": {"cell_angstrom": [10.5, 10.5, 30.0], "elements": "O O O Si O O Si O O Si Si Si O O Si Si O Si O Si O Si Si Si O O Si O Si O O O Si Si O O Si O O Si O O Si O O O O O O O O O O Si O Si Si O O Si O O O O O O O O Si O O O O Hf Hf O O O O O O O O Hf Hf O O Hf O O O Hf O O O O Hf Hf O O O O Hf O Hf O O O Hf O Hf Hf O O O O O Hf Hf Hf O O O Hf Hf O O Hf O Hf O O O Hf O Hf O O O O Hf O Hf O Zr O O O O Zr O O O O O O O O Zr O O Nb O Zr Zr O Zr Nb O", "tags": "0110111100111100010000100000110111010111101111010000110011100111100010102121122122212112121111111122221112222122121112211221221112222211211222111111111111111111111111111", "positions_angstrom": [[9.99, 1.163, 5.661], [4.052, 5.592, 12.951], [10.305, 9.987, 14.854], [6.334, 0.602, 7.451], [9.962, 8.393, 9.668], [7.938, 4.075, 15.317], [4.476, 1.721, 16.925], [0.128, 9.76, 11.967], [8.33, 4.993, 8.154], [7.31, 4.896, 9.418], [1.14, 2.84, 9.113], [4.725, 8.88, 10.146], [8.468, 10.31, 10.865], [1.368, 6.432, 10.977], [10.016, 8.405, 8.042], [2.273, 7.023, 7.271], [2.165, 5.665, 6.373], [8.18, 6.409, 11.786], [5.89, 4.426, 8.738], [10.462, 2.546, 6.45], [2.137, 4.033, 8.443], [7.879, 7.685, 6.228], [4.476, 4.038, 13.124], [8.198, 4.75, 6.537], [9.816, 9.944, 7.541], [5.176, 10.099, 6.899], [4.969, 8.501, 7.121], [7.59, 0.715, 6.433], [6.706, 2.786, 11.562], [7.315, 6.2, 10.388], [8.616, 7.689, 7.666], [5.496, 3.89, 14.414], [0.522, 5.055, 11.351], [9.489, 9.076, 11.081], [2.608, 6.528, 8.796], [7.588, 3.649, 10.487], [9.007, 10.452, 6.216], [10.202, 7.506, 18.874], [5.289, 3.559, 11.822], [6.956, 10.498, 10.42], [2.611, 0.25, 11.849], [3.49, 7.952, 6.677], [4.038, 9.725, 15.468], [8.7, 7.927, 11.902], [0.554, 3.754, 10.338], [4.555, 8.896, 16.832], [8.546, 9.016, 5.464], [9.491, 5.462, 11.6], [6.987, 0.029, 8.816], [0.841, 7.789, 7.321], [8.214, 6.169, 5.694], [1.482, 3.083, 6.09], [3.752, 7.8, 10.958], [1.597, 3.394, 13.757], [6.249, 7.796, 6.383], [5.566, 3.624, 7.339], [2.333, 7.446, 10.144], [7.332, 6.094, 13.14], [1.856, 1.424, 9.604], [2.477, 4.132, 6.858], [10.492, 2.224, 8.033], [7.367, 2.43, 13.001], [6.076, 9.218, 10.946], [1.886, 9.032, 9.843], [2.456, 9.999, 15.157], [5.664, 2.043, 7.651], [4.088, 3.887, 6.71], [4.992, 8.235, 8.71], [2.502, 0.056, 10.256], [6.736, 4.058, 6.29], [1.628, 8.14, 13.525], [9.41, 3.754, 6.107], [3.643, 0.396, 22.522], [1.033, 9.285, 19.152], [2.23, 5.653, 23.007], [2.306, 7.185, 15.743], [9.857, 0.145, 18.664], [8.851, 2.154, 24.486], [8.853, 9.15, 24.488], [5.02, 5.752, 20.757], [1.115, 0.404, 22.721], [6.366, 3.905, 22.722], [0.793, 9.154, 24.533], [0.96, 5.801, 19.085], [10.147, 0.403, 24.114], [1.352, 3.973, 15.247], [0.31, 3.708, 19.196], [2.231, 9.153, 23.007], [4.928, 9.21, 19.913], [8.852, 5.655, 24.489], [4.708, 0.976, 18.372], [3.808, 3.912, 20.48], [8.088, 2.13, 20.713], [8.13, 9.032, 17.121], [5.049, 7.015, 18.54], [2.491, 9.124, 20.876], [8.972, 7.051, 17.164], [6.376, 2.269, 19.053], [8.894, 7.398, 22.529], [3.601, 9.151, 24.48], [8.895, 0.399, 22.53], [0.792, 2.154, 24.534], [3.615, 6.631, 17.16], [10.196, 9.214, 20.714], [6.396, 5.581, 19.284], [6.367, 0.406, 22.721], [3.641, 3.9, 22.524], [1.113, 3.903, 22.719], [4.894, 7.403, 24.108], [7.715, 5.624, 20.884], [7.483, 9.154, 23.014], [2.229, 2.154, 23.006], [7.137, 0.309, 18.971], [6.04, 2.154, 24.535], [4.703, 6.266, 15.503], [5.145, 2.136, 20.613], [7.646, 9.085, 20.925], [4.894, 0.402, 24.107], [10.147, 3.903, 24.113], [6.649, 5.546, 14.919], [2.602, 2.27, 20.843], [1.116, 7.402, 22.72], [6.368, 7.405, 22.723], [3.661, 0.512, 20.247], [4.894, 3.903, 24.108], [6.041, 5.653, 24.536], [4.546, 8.807, 14.204], [9.152, 3.986, 20.357], [10.347, 5.489, 17.406], [7.481, 2.154, 23.013], [3.599, 2.151, 24.477], [3.601, 5.654, 24.478], [0.794, 5.652, 24.533], [10.146, 7.402, 24.113], [2.375, 7.526, 18.789], [8.972, 7.473, 20.502], [3.643, 7.399, 22.522], [0.866, 1.98, 13.546], [3.072, 2.485, 16.943], [8.892, 3.902, 22.53], [7.482, 5.654, 23.015], [6.041, 9.156, 24.535], [8.721, 0.171, 20.35], [7.553, 7.358, 18.976], [1.279, 3.397, 17.1], [2.558, 5.039, 17.888], [0.551, 9.03, 17.056], [5.922, 2.516, 16.883], [5.097, 4.014, 18.895], [3.84, 7.506, 20.369], [7.236, 6.212, 16.72], [7.696, 3.953, 18.936], [1.139, 4.575, 12.756], [2.452, 5.544, 20.722], [8.166, 1.005, 15.915], [10.172, 5.747, 20.673], [2.209, 0.308, 18.95], [4.037, 10.324, 9.781], [6.281, 9.02, 18.242], [9.759, 7.236, 15.297], [6.31, 1.364, 10.919], [9.644, 0.178, 16.656], [3.186, 3.135, 13.464], [7.069, 2.443, 14.981], [1.32, 0.08, 13.306], [0.187, 1.701, 16.723], [3.447, 7.189, 13.924], [0.741, 8.307, 15.241], [4.718, 0.719, 15.626]]}, "structure_after_r2SCAN": {"cell_angstrom": [10.5, 10.5, 30.0], "elements": "O O O Si O O Si O O Si Si Si O O Si Si O Si O Si O Si Si Si O O Si O Si O O O Si Si O O Si O O Si O O Si O O O O O O O O O O Si O Si Si O O Si O O O O O O O O Si O O O O Hf Hf O O O O O O O O Hf Hf O O Hf O O O Hf O O O O Hf Hf O O O O Hf O Hf O O O Hf O Hf Hf O O O O O Hf Hf Hf O O O Hf Hf O O Hf O Hf O O O Hf O Hf O O O O Hf O Hf O Zr O O O O Zr O O O O O O O O Zr O O Nb O Zr Zr O Zr Nb O", "tags": "0110111100111100010000100000110111010111101111010000110011100111100010102121122122212112121111111122221112222122121112211221221112222211211222111111111111111111111111111", "positions_angstrom": [[9.99, 1.163, 5.661], [4.15, 5.603, 12.849], [10.479, 10.005, 14.729], [6.334, 0.602, 7.451], [10.0, 8.41, 9.66], [8.128, 4.054, 15.174], [4.703, 1.783, 16.765], [0.216, 9.826, 11.896], [8.33, 4.993, 8.154], [7.31, 4.896, 9.418], [1.143, 2.846, 9.1], [4.752, 8.901, 10.134], [8.5, 10.329, 10.856], [1.371, 6.477, 10.948], [10.016, 8.405, 8.042], [2.273, 7.023, 7.271], [2.165, 5.665, 6.373], [8.254, 6.446, 11.742], [5.89, 4.426, 8.738], [10.462, 2.546, 6.45], [2.137, 4.033, 8.443], [7.879, 7.685, 6.228], [4.595, 4.065, 13.061], [8.198, 4.75, 6.537], [9.816, 9.944, 7.541], [5.176, 10.099, 6.899], [4.969, 8.501, 7.121], [7.59, 0.715, 6.433], [6.777, 2.773, 11.484], [7.345, 6.205, 10.383], [8.616, 7.689, 7.666], [5.644, 3.92, 14.329], [0.566, 5.076, 11.31], [9.55, 9.12, 11.063], [2.608, 6.528, 8.796], [7.658, 3.63, 10.42], [9.007, 10.452, 6.216], [10.491, 7.564, 18.702], [5.387, 3.576, 11.755], [6.983, 10.492, 10.413], [2.732, 0.301, 11.774], [3.49, 7.952, 6.677], [4.263, 9.81, 15.292], [8.788, 7.957, 11.89], [0.562, 3.763, 10.32], [4.805, 8.998, 16.65], [8.546, 9.016, 5.464], [9.535, 5.47, 11.582], [6.987, 0.029, 8.816], [0.841, 7.789, 7.321], [8.214, 6.169, 5.694], [1.482, 3.083, 6.09], [3.772, 7.831, 10.972], [1.722, 3.448, 13.683], [6.249, 7.796, 6.383], [5.566, 3.624, 7.339], [2.355, 7.471, 10.128], [7.406, 6.145, 13.095], [1.887, 1.441, 9.562], [2.477, 4.132, 6.858], [10.492, 2.224, 8.033], [7.509, 2.42, 12.881], [6.101, 9.215, 10.944], [1.942, 9.056, 9.8], [2.67, 10.063, 15.017], [5.664, 2.043, 7.651], [4.088, 3.887, 6.71], [4.992, 8.235, 8.71], [2.562, 0.084, 10.188], [6.736, 4.058, 6.29], [1.819, 8.22, 13.375], [9.41, 3.754, 6.107], [3.975, 0.469, 22.334], [1.324, 9.35, 18.973], [2.562, 5.726, 22.819], [2.561, 7.257, 15.564], [10.134, 0.164, 18.496], [9.183, 2.227, 24.299], [9.185, 9.223, 24.3], [5.34, 5.831, 20.545], [1.447, 0.476, 22.534], [6.698, 3.977, 22.534], [1.125, 9.227, 24.346], [1.257, 5.874, 18.936], [10.479, 0.475, 23.926], [1.498, 4.039, 15.166], [0.612, 3.754, 19.049], [2.563, 9.226, 22.82], [5.236, 9.276, 19.732], [9.184, 5.727, 24.302], [4.977, 1.022, 18.196], [4.127, 3.982, 20.286], [8.399, 2.2, 20.539], [8.376, 9.055, 16.932], [5.323, 7.091, 18.333], [2.808, 9.191, 20.687], [9.228, 7.059, 17.034], [6.674, 2.333, 18.852], [9.226, 7.47, 22.342], [3.933, 9.223, 24.292], [9.227, 0.471, 22.343], [1.125, 2.227, 24.347], [3.859, 6.686, 16.985], [10.503, 9.276, 20.549], [6.71, 5.65, 19.041], [6.699, 0.478, 22.534], [3.974, 3.973, 22.336], [1.446, 3.976, 22.531], [5.227, 7.476, 23.921], [8.026, 5.684, 20.673], [7.815, 9.227, 22.827], [2.561, 2.227, 22.819], [7.433, 0.376, 18.779], [6.373, 2.226, 24.348], [4.947, 6.355, 15.334], [5.461, 2.208, 20.416], [7.954, 9.161, 20.749], [5.226, 0.475, 23.92], [10.479, 3.975, 23.925], [6.836, 5.535, 14.862], [2.924, 2.342, 20.653], [1.448, 7.475, 22.533], [6.7, 7.477, 22.536], [3.953, 0.572, 20.057], [5.227, 3.975, 23.92], [6.373, 5.725, 24.348], [4.767, 8.9, 14.027], [9.436, 4.058, 20.178], [10.592, 5.517, 17.293], [7.813, 2.227, 22.826], [3.932, 2.224, 24.29], [3.934, 5.727, 24.291], [1.126, 5.725, 24.346], [10.479, 7.475, 23.925], [2.659, 7.593, 18.606], [9.271, 7.546, 20.324], [3.976, 7.471, 22.335], [0.964, 2.047, 13.467], [3.295, 2.526, 16.795], [9.224, 3.974, 22.343], [7.814, 5.726, 22.828], [6.373, 9.228, 24.347], [9.013, 0.238, 20.173], [7.834, 7.456, 18.824], [1.488, 3.417, 17.004], [2.828, 5.094, 17.719], [0.817, 9.071, 16.89], [6.143, 2.585, 16.73], [5.398, 4.086, 18.7], [4.152, 7.564, 20.178], [7.475, 6.163, 16.692], [8.001, 3.999, 18.741], [1.254, 4.618, 12.682], [2.772, 5.627, 20.543], [8.351, 1.031, 15.814], [10.484, 5.812, 20.514], [2.485, 0.382, 18.775], [4.093, 10.342, 9.719], [6.541, 9.094, 18.046], [9.983, 7.248, 15.168], [6.318, 1.355, 10.893], [9.85, 0.206, 16.498], [3.306, 3.159, 13.401], [7.239, 2.431, 14.842], [1.443, 0.158, 13.213], [0.375, 1.747, 16.579], [3.664, 7.291, 13.717], [0.967, 8.328, 15.096], [4.944, 0.808, 15.441]]}, "run_times": ["melt and quench of 2 cells with the learned potential PET-MAD, 64 runs (169 atoms): 2,537 to 5,374 s each on 4 vCPUs (AMD EPYC, Intel Xeon).", "r²SCAN relaxation, 128 runs (169 atoms): 93 to 1,081 s each on 16 vCPUs (AMD EPYC, Intel Xeon).", "HSE06 single point, 4 runs (169 atoms): 486 to 819 s each on 16 vCPUs (AMD EPYC, Intel Xeon)."]}